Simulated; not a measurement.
{"title": "A matched pair for the selective deposition of Ru: Ru(tmm)(CO)₃, with imidazole as the inhibitor, on Cu(111) and on SiOCH", "precursor": "Ru(tmm)(CO)₃ [tricarbonyl(trimethylenemethane)ruthenium]", "inhibitor": "imidazole", "series": ["Selective deposition: Ru(tmm)(CO)₃ [tricarbonyl(trimethylenemethane)ruthenium], after each inhibitor, on two surfaces. The first is bare Cu(111), and the second is methylated amorphous SiO₂ (a model of SiOCH), with 2.8 Si–CH₃ and 1.4 OH per nm²"], "method": "Plane-wave PAW DFT, on periodic slabs. Learned potentials quenched any glass and proposed the poses and paths, and r²SCAN+rVV10 refined the lowest, so it gives the structures, bond lengths and charges. The other functionals' energies are single points on those structures, with hybrids only where the slab has a gap. A lower pose or path may exist, and only a few sorts of first reaction were searched. On a layer those were up to three sorts at what is left of the surface, and one attack on the inhibitor.", "known_errors": "Such calculations failed our test of whether they predict a measured selectivity. A kinetic rule, which we fixed beforehand, turned their energies into a call of growth on one surface, on the other, or with no selectivity. It was right for 22 of 50 published cases (44%), where always saying “no selectivity” is right for 25. Of the 25 selective cases it got 6 and had 3 backwards, and it called 9 of the other 25 selective. Where all the functionals agreed it was right for 19 of 38. On 24 further cases it got 11, as does that same guess. This tests the slabs, the energies and that rule together, and says nothing of any one energy's accuracy. The simpler comparisons of rates that are given here weren't tested themselves, and neither they nor the methods' agreement should be read as a forecast of whether or where a film grows. Each surface is one small, ideal patch, which is taken to stay as it is. A rate is that of the most reactive site that was found, however scarce, so a face with few such sites can seem as reactive as one with many. Steps, grain boundaries, dirt, later reactions, the precursor's decomposition in the gas and the growth of nuclei are left out, so a ratio of first steps' rates isn't a film's selectivity. This method's transition states missed our check against measurements: r²SCAN+rVV10 put 18 of 19, mostly of small molecules on silicon and metals, lower against the gas than experiments do, and was off by 0.38 eV on average (76% of their mean size, or 3.7 decades in a rate at 250 °C), and rev-vdW-DF2 by 0.30 eV (59%). A second check judged r²SCAN+rVV10's mean errors by pass marks that we fixed beforehand. Its measurements are mostly of small molecules, and its desorptions mostly of weakly bound ones, near 200 K. The 55 free-energy barriers to desorption from metals were 22% off, mostly too high, which passes, but is no better than guessing one value for all (rev-vdW-DF2 was 30% off, mostly too low, and misses). Without Au and Ag r²SCAN+rVV10's error is 32%, which would miss. The 31 on bare oxides and graphite were 18% off, which passes (rev-vdW-DF2 was 29% off, and misses). The 20 prefactors of desorption were 1.5 decades off, mostly too high, which only just passes, but is no better than guessing one value for all. The 16 free-energy barriers to a first reaction on metals were 26% off, mostly too low, which misses (rev-vdW-DF2 was 26% off, mostly too low, and misses). The 14 free-energy barriers to a layer's decomposition on metals were 51% off, mostly too high, which misses, and is no better than guessing one value for all (rev-vdW-DF2 was 50% off, and misses). The worst was four times too high, in a perfect layer that left its fragments no free site, and 3 more layers gave no value. The 10 chances that a precursor reacts at a collision were 4.2 decades off, too high in 8, which misses, and is no better than guessing one value for all (rev-vdW-DF2 was 4.0 decades off, too high in 8, and misses). About half of those references are our estimates from the dose that saturates a face, whereas the calculation is for its best site. The 12 chances that H₂ or CH₄ reacts at a collision with a metal were 1.6 decades off, too high in 12, which passes (rev-vdW-DF2 was 1.0 decades off, too high in 10, and passes). The 43 full layers' densities were 27% off, which misses. On metals the outcome was right for 42 of 43 molecules that react on heating, and 18 of 27 that leave whole, which misses. Another 5 of its slowest cases hadn't ended. No rate was checked for a precursor of Mo, Ru or Hf, on a native oxide, or for any precursor on a layer. The SiOCH slab may not be in its lowest form. ", "definitions": "Energies are electronic ones, in eV, with no zero-point term. A binding energy, a top and a reaction energy count from the surface and the molecule apart, and are negative where they lie lower. A reaction's top is its highest saddle, or what stands in for one, and its products may lie higher still. Its barrier is that top above the whole molecule's bound state, as it's given. No barrier was searched between that state and the gas or a path's start, so the desorption barrier is taken as the binding's size. A reaction's values are those of the site where its path was followed, and its product may lie lower at another. A table of the fastest reaction's rates takes each method's own fastest at each temperature. But on a layer each reaction's way in from the gas was followed too, and gives the top where it's the harder step. A star marks what is bound to the surface, and ·H a molecule or ligand that has taken up a hydrogen.", "rates": {"about": "Rates are by transition-state theory, from each named method's energies on r²SCAN+rVV10's structures, with a value for each temperature. The spread is the range of the methods' logarithms. rev-vdW-DF2 and optB88-vdW are close kin, so their agreement shows little. Gases are ideal, with their translation, rigid rotation, symmetry number and spin. Calculated vibrations are r²SCAN+rVV10's harmonic ones, of the whole molecule and of the surface's light atoms that it engages. A small imaginary one counts as real, and any under 50 cm⁻¹ is raised to that. Estimated vibrations come from a rule of ours, which turns a gas's rigid motions into soft vibrations and is fitted to calculated ones, so their prefactors are only typical ones. On 919 calculated states, most of them outside that fit, it misses the free energy's thermal part by 12% on average (about 13-fold in a rate at 280 °C), and by far more with bulky ligands, so it's shifted to match a like calculated state where there is one. For a bulky precursor that is bonded or reacting on an insulator's layer, that shift instead comes from fits of ours to how tightly its structure is held, made on about 4,000 calculated states. With each face left out in turn, they miss those states' thermal part by 5% on average (about threefold in a rate at 250 °C). They're less sure in the most crowded states, and at a top that is no saddle. On a conductor's layer the same fits are used, and are less sure, since they were made on insulators. They're corrected there by half of their mean miss on the clean face, for that precursor or else for others. Every site is taken to cover 0.2 nm², to match the calculated one, to ignore its neighbours and to trap each molecule that strikes it while it's empty. Desorption follows from that by detailed balance. “At once” marks a constant over kT/h, about 10¹³ s⁻¹, where this theory fails and no spread is given. A reaction's rate is how fast an unreacted site is converted for good, if that were its only reaction. A product can fall back until its by-product leaves, or until a further step uses it up, which is assumed to take a second. Only the time that a site spends unreacted is counted, unless a reaction's note says otherwise, so a rate can exceed that step's. An H atom that splits off an arriving molecule on a metal is assumed not to return. The rate includes the wait for a molecule, so it can't exceed the collisions, and methods that all reach that limit may still differ on the barrier. Tunnelling, other conformers and a weakly bound molecule's free gliding are left out, so the spread isn't the whole error. These are single steps on an ideal face, and not rates of growth.", "celsius": [150, 250, 350], "pressures_Pa": {"precursor": 10, "inhibitor": 100}}, "surfaces": {"Cu(111)": {"is": "bare Cu(111)", "work_function_eV": {"r²SCAN+rVV10": 4.93}}, "SiOCH": {"is": "methylated amorphous SiO₂ (a model of SiOCH), with 2.8 Si–CH₃ and 1.4 OH per nm²", "note": "This is one patch of 1.5 nm² of one glass, whose sites differ from each other and from other patches'. It has strained small rings, and hollows about 5 Å deep. Its methyls are all on top, where a real low-k film also has them inside, and often pores.", "slab's_band_edges_from_the_vacuum_eV": {"r²SCAN+rVV10": {"highest_filled": -7.73, "lowest_empty": -1.43}, "HSE06-D3(BJ)": {"highest_filled": -8.57, "lowest_empty": -1.24}}}}, "precursor_on_the_clean_surfaces": {"Cu(111)": {"cell": "0.88 nm², 64 atoms before the gas, 4×4 k-points and 540 eV", "doubts": ["Some of these results are doubtful; see the notes after them."], "whole_molecule": {"held_by": "3 bonds between its C and the face's Cu and 3 bonds between its Ru and the face's Cu", "shortest_distances_Å": {"its C to the face's Cu": 1.97, "its Ru to the face's Cu": 2.8}, "its_most_stretched_bond": "Ru–C, by 7%", "bader_charge_of_the_bound_molecule_e": -0.49, "binding_energy_eV": {"r²SCAN+rVV10": -0.74, "rev-vdW-DF2": -0.19, "optB88-vdW": -0.2, "spread": "0.55 eV (74%)"}, "vibrations": "calculated", "desorption": {"log10_prefactor_per_second_at_250_C": 18.4, "log10_rate_constant_per_second": {"r²SCAN+rVV10": [10.4, 11.9, 12.9], "rev-vdW-DF2": ["at once", "at once", "at once"], "optB88-vdW": ["at once", "at once", "at once"]}}}, "fastest_reaction_by_r²SCAN+rVV10_at_250_C": {"equation": "Ru(tmm)(CO)₃ → Ru(tmm)(CO)₂* + CO*", "doubts": ["Its top is the highest structure on the lowest way through all that DFT's search calculated, and may be no true saddle.", "Some of these results are doubtful; see the notes after them."], "sort": "scission of its Ru–CO bond", "lengths_at_its_top_Å": {"Ru–C, parting": 2.1}, "bader_charge_of_the_gas's_atoms_at_its_end_e": -0.65, "reaction_energy_eV": {"r²SCAN+rVV10": -1.67, "rev-vdW-DF2": -1.08, "optB88-vdW": -1.12, "spread": "0.59 eV (35%)"}, "vibrations": "calculated", "log10_prefactor_per_second_at_250_C": 13.4, "notes_on_the_results": {"doubts": ["An approximate top stands in for its transition state, so its rate is rough. By r²SCAN+rVV10 at 250 °C its product mostly falls back, so its rate rests on the assumed further step, and would be higher if that is quicker, as when its parts move apart on the metal or one of them desorbs."]}}, "other_reactions": [{"equation": "Ru(tmm)(CO)₃ → Ru(CO)₃* + tmm*", "doubts": ["Some of these results are doubtful; see the notes after them."], "r²SCAN+rVV10": {"reaction_energy_eV": -1.66}, "notes_on_the_results": {"doubts": ["At 250 °C its product mostly falls back.", "One of its bonds parts where no saddle was located, so its saddle is that of another stage.", "Its saddle is very loose, or another motion's.", "On its path the molecule comes near its periodic image, so the values include that contact."]}}, {"equation": "Ru(tmm)(CO)₃ → C₇H₅O₃Ru* + H*, by C–H scission", "r²SCAN+rVV10": {"reaction_energy_eV": -0.54}}], "notes_on_the_results": {"doubts": ["It isn't taken as the bound molecule, as a reaction's path opens such a bond on its way. That can be easy, and a molecule that settles in that pose is held more firmly, and may face higher barriers, than is given."]}}, "SiOCH": {"cell": "1.45 nm², 109 atoms before the gas, 1×1 k-points and 540 eV", "whole_molecule": {"held_by": "1 hydrogen bond between its O and the face's H", "shortest_distances_Å": {"its O to the face's H": 2.1}, "bader_charge_of_the_bound_molecule_e": 0.0, "binding_energy_eV": {"r²SCAN+rVV10": -0.62, "rev-vdW-DF2": -0.55, "optB88-vdW": -0.78, "HSE06-D3(BJ)": -0.7, "ωB97M-V": -0.64, "spread": "0.23 eV (37%)"}, "vibrations": "calculated", "desorption": {"log10_prefactor_per_second_at_250_C": 17.4, "log10_rate_constant_per_second": {"r²SCAN+rVV10": [11.4, 12.6, "at once"], "rev-vdW-DF2": [12.3, "at once", "at once"], "optB88-vdW": [9.5, 11.0], "HSE06-D3(BJ)": [10.5, 11.8, 12.7], "ωB97M-V": [11.2, 12.4, "at once"]}}}, "fastest_reaction_by_r²SCAN+rVV10_at_250_C": {"equation": "O–H* + Ru(tmm)(CO)₃ → O–Ru(CO)₃(tmm·H)*", "doubts": ["Some of these results are doubtful; see the notes after them."], "sort": "addition of the face's O–H to its tmm ligand and its Ru", "lengths_at_its_top_Å": {"O–H, parting": 0.99, "H–C, forming": 1.87, "Ru–O, forming": 2.7}, "bader_charge_of_the_gas's_atoms_at_its_end_e": 0.73, "reaction_energy_eV": {"r²SCAN+rVV10": -0.94, "rev-vdW-DF2": -0.77, "optB88-vdW": -1.09, "HSE06-D3(BJ)": -0.95, "ωB97M-V": -1.05, "spread": "0.32 eV (34%)"}, "vibrations": "calculated", "log10_prefactor_per_second_at_250_C": 13.0, "notes_on_the_results": {"doubts": ["By r²SCAN+rVV10 at 250 °C its product mostly falls back, so its rate rests on the assumed further step, and would be higher if that is quicker.", "Its saddle is very loose, or another motion's.", "Its reaction energy is that of a lower form of the product, to which no way was calculated."]}}, "other_reactions": [{"equation": "Ru(tmm)(CO)₃ → Ru(tmm)(CO)₂* + CO", "r²SCAN+rVV10": {"reaction_energy_with_the_by_product_in_the_gas_eV": 1.17}}]}}, "inhibitor_on_the_clean_surfaces": {"Cu(111)": {"cell": "0.88 nm², 64 atoms before the gas, 4×4 k-points and 510 eV", "whole_molecule": {"held_by": "1 bond between its N and the face's Cu", "shortest_distances_Å": {"its N to the face's Cu": 2.02}, "bader_charge_of_the_bound_molecule_e": 0.07, "binding_energy_eV": {"r²SCAN+rVV10": -1.03, "rev-vdW-DF2": -0.83, "optB88-vdW": -0.88, "spread": "0.20 eV (19%)"}, "vibrations": "calculated", "desorption": {"log10_rate_constant_per_second": {"r²SCAN+rVV10": [5.6, 7.7, 9.1], "rev-vdW-DF2": [8.1, 9.7, 10.8], "optB88-vdW": [7.4, 9.2, 10.4], "spread": [2.5, 2.0, 1.7]}}}, "fastest_reaction_by_r²SCAN+rVV10_at_250_C": {"equation": "imidazole → C₃H₃N₂* + H*, by C–H scission", "doubts": ["Some of these results are doubtful; see the notes after them."], "sort": "scission of one of its C–H bonds", "lengths_at_its_top_Å": {"C–H, parting": 1.51}, "bader_charge_of_the_gas's_atoms_at_its_end_e": -0.69, "vibrations": "calculated", "log10_prefactor_per_second_at_250_C": 12.5, "notes_on_the_results": {"doubts": ["By r²SCAN+rVV10 at 250 °C its H could return within a second, so its rate holds only if that H is carried off."]}}, "other_reactions": [{"equation": "imidazole → N₂C₃H₃* + H*, by N–H scission", "doubts": ["Some of these results are doubtful; see the notes after them."], "notes_on_the_results": {"doubts": ["Its reaction energy is that of a lower form of the product, to which no way was calculated."]}}]}, "SiOCH": {"cell": "1.45 nm², 109 atoms before the gas, 1×1 k-points and 540 eV", "whole_molecule": {"held_by": "1 hydrogen bond between its N and the face's H and 1 hydrogen bond between its H and the face's O", "shortest_distances_Å": {"its N to the face's H": 1.59, "its H to the face's O": 1.86}, "bader_charge_of_the_bound_molecule_e": 0.07, "binding_energy_eV": {"r²SCAN+rVV10": -1.08, "rev-vdW-DF2": -1.04, "optB88-vdW": -1.2, "HSE06-D3(BJ)": -1.13, "ωB97M-V": -1.06, "spread": "0.16 eV (15%)"}, "vibrations": "calculated", "desorption": {"log10_prefactor_per_second_at_250_C": 17.5, "log10_rate_constant_per_second": {"r²SCAN+rVV10": [5.8, 8.0, 9.5], "rev-vdW-DF2": [6.3, 8.4, 9.9], "optB88-vdW": [4.3, 6.8, 8.5], "HSE06-D3(BJ)": [5.1, 7.5, 9.1], "ωB97M-V": [6.0, 8.2, 9.7], "spread": [2.0, 1.6, 1.4]}}}, "fastest_reaction_by_r²SCAN+rVV10_at_250_C": {"equation": "OH* + imidazole → N₂C₃H₃* + H₂O", "sort": "condensation of its N–H with the face's O–H group", "lengths_at_its_top_Å": {"N–H, parting": 1.39, "Si–O, parting": 1.78, "H–O, forming": 1.13, "Si–N, forming": 2.07}, "reaction_energy_with_the_by_product_in_the_gas_eV": {"r²SCAN+rVV10": 0.43, "rev-vdW-DF2": 0.42, "optB88-vdW": 0.34, "HSE06-D3(BJ)": 0.35, "ωB97M-V": 0.37, "spread": "0.09 eV (21%)"}, "desorption_barrier_of_the_by_product_eV": {"r²SCAN+rVV10": 0.52, "rev-vdW-DF2": 0.5, "optB88-vdW": 0.55, "HSE06-D3(BJ)": 0.51, "ωB97M-V": 0.5, "spread": "0.05 eV (10%)"}, "vibrations": "calculated", "log10_prefactor_per_second_at_250_C": 12.9}, "other_reactions": [{"equation": "imidazole → N₂C₃H₃* + H*, by N–H scission, opening one of the face's Si–O bonds", "notes_on_the_results": {"doubts": ["At 250 °C its product mostly falls back.", "A path with a saddle 0.22 eV lower was passed over, for its poorer product or its other stages."]}}]}}, "inhibitor_layers": {"Cu(111)": {"form": "a layer of C₃H₃N₂ from imidazole, held by C–Cu and N–Cu bonds (imidazole → C₃H₃N₂* + ½ H₂)", "molecules_in_the_cell": 9, "molecules_per_nm2": 6.1, "height_Å": 4.9, "bonds_to_the_face": {"C–Cu": {"mean_Å": 2.06}, "N–Cu": {"for_each_molecule": 0.8, "mean_Å": 2.04}}, "share_of_the_face_hidden_from_above": 0.98, "widest_opening_from_above_Å": 0.5, "energy_of_adding_the_first_eV": {"r²SCAN+rVV10": -0.74, "rev-vdW-DF2": -0.48, "optB88-vdW": -0.5, "spread": "0.26 eV (35%)"}}, "SiOCH": {"no_layer": "No layer was built, since by r²SCAN+rVV10 the whole molecule leaves within a second even at 100 °C, and no reaction that was found would leave a lasting product within an hour at 1 kPa and up to 400 °C."}}, "precursor_on_a_full_layer": {"Cu(111)": {"cell": "1.48 nm², with 180 atoms in the slab and its layer, 2×2 k-points and a cutoff of 540 eV", "not_searched": ["The clean face's reaction Ru(tmm)(CO)₃ → C₇H₅O₃Ru* + H*, by C–H scission wasn't searched here.", "The products of scission of its Ru–tmm bond didn't keep their bonds as DFT relaxed them."], "whole_molecule": {"held_by": "no bond or hydrogen bond, going by distances", "shortest_distances_Å": {"its H to an inhibitor's H": 2.25}, "height_of_its_Ru_above_the_undisturbed_layer's_highest_heavy_atom_Å": 3.7, "bader_charge_of_the_bound_molecule_e": -0.02, "binding_energy_eV": {"r²SCAN+rVV10": -0.45, "rev-vdW-DF2": -0.39, "optB88-vdW": -0.57, "spread": "0.18 eV (40%)"}, "vibrations": "estimated", "desorption": {"log10_rate_constant_per_second": {"r²SCAN+rVV10": ["at once", "at once", "at once"], "rev-vdW-DF2": ["at once", "at once", "at once"], "optB88-vdW": [12.1, "at once", "at once"]}}}}}, "precursor_on_a_layer_with_one_molecule_missing": {"Cu(111)": {"cell": "1.48 nm², with 172 atoms in the slab and its layer, 2×2 k-points and a cutoff of 540 eV", "not_searched": ["The clean face's reaction Ru(tmm)(CO)₃ → C₇H₅O₃Ru* + H*, by C–H scission wasn't searched here.", "The products of scission of its Ru–tmm bond didn't keep their bonds as DFT relaxed them."], "whole_molecule": {"held_by": "no bond or hydrogen bond, going by distances", "bader_charge_of_the_bound_molecule_e": -0.04, "binding_energy_eV": {"r²SCAN+rVV10": -0.59, "rev-vdW-DF2": -0.47, "optB88-vdW": -0.72, "spread": "0.25 eV (42%)"}, "vibrations": "estimated", "desorption": {"log10_prefactor_per_second_at_250_C": 17.6, "log10_rate_constant_per_second": {"r²SCAN+rVV10": [11.8, 12.9, "at once"], "rev-vdW-DF2": ["at once", "at once", "at once"], "optB88-vdW": [10.3, 12.6]}}}, "fastest_reaction_by_r²SCAN+rVV10_at_250_C": {"equation": "[C₃H₃N₂]* + Ru(tmm)(CO)₃ → [C₃H₃N₂]Ru(tmm)(CO)₂* + CO, where the inhibitor's group is in square brackets", "doubts": ["Its way in between the inhibitors wasn't followed all the way from the gas, and may have a higher point.", "Some of these results are doubtful; see the notes after them."], "sort": "an attack at a lone pair of the inhibitor's N", "lengths_at_its_top_Å": {"Ru–C, parting": 2.8, "Ru–N, forming": 2.17}, "reaction_energy_with_the_by_product_in_the_gas_eV": {"r²SCAN+rVV10": 1.74, "rev-vdW-DF2": 1.67, "optB88-vdW": 1.34, "spread": "0.40 eV (23%)"}, "desorption_barrier_of_the_by_product_eV": {"r²SCAN+rVV10": 1.07, "rev-vdW-DF2": 0.81, "optB88-vdW": 0.74, "spread": "0.33 eV (31%)"}, "vibrations": "estimated", "log10_prefactor_per_second_at_250_C": 13.1, "notes_on_the_results": {"doubts": ["Its saddle wasn't followed down to the reactants and the products."]}}, "other_reactions": [{"equation": "Ru(tmm)(CO)₃ → Ru(tmm)(CO)₂* + CO*", "doubts": ["Some of these results are doubtful; see the notes after them."], "notes_on_the_results": {"doubts": ["At 250 °C its product mostly falls back.", "Its saddle wasn't followed down to the reactants and the products.", "The search drew one of the face's own Cu atoms 2.1 Å up in the products, and the energies include that. No barrier to that was calculated."]}}]}}, "comparison": {"about": "These are calculated steps on ideal slabs, and no forecast of whether or where a film grows, even where the methods agree. A rule that we built on such steps called 22 of 50 published cases of selective deposition rightly (44%), where always saying “no selectivity” gets 25. What follows comes from the same states as the rates above. The precursor's uptake is how often an empty site gains it for at least a second. Where the bound molecule stays that long, every collision is assumed to count, less any that a calculated saddle before that state turns back. Otherwise it's the collisions times the chance of its likeliest reaction that leaves its central atom there. It has a range where a product can fall back or carry that atom off, or where the whole molecule, if it ignored its neighbours, would fill most sites but leaves within a second, as the further step that uses that state up takes a second or no time. Where r²SCAN+rVV10 has a by-product leave within that second, its calculated exit is the further step, and gives no range. By our own criterion the inhibitor stays where a lone molecule takes the layer's form within 100 s at 100 Pa, and then can't return to the gas within a second. A form that loses an H to a metal, or an acidic one to a bare metallic nitride's N or a metal's adsorbed O (whose hop to the metal is assumed), stays instead unless it's over 0.2 eV uphill in free energy, with that H adsorbed or gone as H₂ at 0.1 Pa, and always where we lack the H's energy. The layer is then taken to be complete, unless heat removes one of its molecules, or takes one over the top of a scission on a metal (other than a β hydrogen's), within a second, which may only thin it, and the precursor then has no rate. Nor has it where a form that wouldn't last crosses such a top, or loses one of two fragments other than H, sooner than it returns to the gas. Otherwise, where no form stays the surface is taken to be clean, though a few molecules may still break there, and where only another form does, whose layer wasn't calculated, the precursor has no rate. A layer is full by our own cut-off on what a further molecule gains, and a missing molecule's site is as it was before the inhibitor came. Further bonds, cross-links and reactions of a molecule's leftover ligands are left out, and only a few sorts of loss were searched. A form that has given off a by-product is assumed not to return, though on a hydroxylated oxide it might, by taking a neighbouring OH's proton.", "the_inhibitor's_fate": {"Cu(111)": {"note": "These leave out its decomposition, which has no calculated rate.", "r²SCAN+rVV10": ["stays unless it decomposes", "stays unless it decomposes", "stays but may not fill its layer"], "rev-vdW-DF2": ["reacts too slowly to stay", "stays only if its by-product can't return", "doesn't stay"], "optB88-vdW": ["reacts too slowly to stay", "reacts too slowly to stay", "doesn't stay"]}, "SiOCH": {"r²SCAN+rVV10": ["reacts too slowly to stay", "reacts too slowly to stay", "reacts too slowly to stay"], "rev-vdW-DF2": ["reacts too slowly to stay", "reacts too slowly to stay", "reacts too slowly to stay"], "optB88-vdW": ["reacts too slowly to stay", "reacts too slowly to stay", "reacts too slowly to stay"], "HSE06-D3(BJ)": ["reacts too slowly to stay", "reacts too slowly to stay", "reacts too slowly to stay"], "ωB97M-V": ["reacts too slowly to stay", "reacts too slowly to stay", "reacts too slowly to stay"]}}, "log10_of_the_precursor's_uptake_on_Cu(111)_over_that_on_SiOCH": {"without the inhibitor": {"r²SCAN+rVV10": [10.9, "8.8 to 10.2", "5.8 to 11.0"], "rev-vdW-DF2": [6.0, "2.7 to 7.3", "0.8 to 8.3"], "optB88-vdW": ["3.1 to 5.0", "0.7 to 5.3", "-1.4 to 6.6"], "spread": [7.8, 8.1, 7.2]}}, "at_250_C": {"the inhibitor": "By r²SCAN+rVV10, on Cu(111) the inhibitor stays unless it decomposes, and on SiOCH it reacts too slowly to stay. On Cu(111) the layer's form lasts only if the H that it loses is carried off. On Cu(111) no rate is given for the layer's loss by heat or H₂. By optB88-vdW, on Cu(111) it reacts too slowly to stay.", "without the inhibitor": "By r²SCAN+rVV10, on Cu(111) the precursor is taken up by reacting (Ru(tmm)(CO)₃ → Ru(tmm)(CO)₂* + CO*), at very roughly 10^3 s⁻¹, or at about 10^4 s⁻¹ if the product of another path (Ru(tmm)(CO)₃ → Ru(CO)₃* + tmm*), which can fall back, is used up at once. On Cu(111) the top is approximate, so the rate is rough. On SiOCH the precursor is taken up by reacting (O–H* + Ru(tmm)(CO)₃ → O–Ru(CO)₃(tmm·H)*), at about 10^-6 s⁻¹. On SiOCH that reaction may have an easier way than the one that is given, so the rate may be too low. Its calculated uptake is at least tenfold faster on Cu(111) by r²SCAN+rVV10 and rev-vdW-DF2, but left undecided between the two by optB88-vdW."}}}